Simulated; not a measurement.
{"formula": "CaSi2O5", "space_group": "C2/c", "property": "relaxed structure and ground state", "method": {"name": "r²SCAN+D4", "program": "dft", "in_general": "The crystal is relaxed with density functional theory in a plane-wave PAW code, using r²SCAN+D4, with spin. That is r²SCAN, a meta-GGA functional, with the D4 correction for dispersion forces. DFT starts from a learned potential's guess (PET-MAD or PET-OMat) where that lies near the starting structure, and from the starting structure too where the guess goes far. A few collinear magnetic orders are tried wherever a moment survives, and the relaxation keeps the starting symmetry unless such an order lowers it. All this is at 0 K, for perfectly ordered crystals, without zero-point energy, spin–orbit coupling or a Hubbard U. D4 adds an attraction between pairs of atoms, whose strength goes by their elements, their numbers of neighbours and their estimated charges, and a term for triples. For many elements the pairs' strength can change abruptly with the number of neighbours, which put steps of up to 40 meV per atom in the energies of their measured crystals as we scaled the cells. Such steps turned up with Be, Na, Mg, K, Ca, Cr, Mn, Fe, Co, Ni, Rb, Sr, Tc, Ru, Pd, In, Sn, Cs, Ba, Eu, Re, Os, Tl and Pb, though seldom with some of them. Smaller ones, of up to about 7 meV per atom, also turned up with some of the other elements, most often Mo and W."}, "notes": ["The dispersion term of r²SCAN+D4 can change abruptly with an atom's number of neighbours. As we scaled measured crystals' cells, this put steps of up to 25 meV per atom in the energies of some with Ca. We didn't check this crystal or its elements' references for such a step. One could make its cell and energy wrong."], "structure": {"cell": {"a": 6.331, "b": 8.377, "c": 6.544, "beta": 113.23}, "sites": [["Ca", "4e", 0, 0.3289, 0.25], ["Si", "4a", 0, 0, 0], ["Si", "4e", 0, 0.6858, 0.25], ["O", "4e", 0, 0.0596, 0.25], ["O", "8f", 0.0965, 0.2003, 0.6038], ["O", "8f", 0.1974, 0.4331, 0.914]], "relaxed_in": "r²SCAN+D4", "starting_structure": "a guess that was made from an entry of the Crystallography Open Database, and that a learned potential may have relaxed", "before_relaxation": {"space_group": "C2/c", "cell": {"a": 6.407, "b": 8.484, "c": 6.623, "beta": 113.15}, "sites": [["Ca", "4e", 0, 0.3291, 0.25], ["Si", "4a", 0, 0, 0], ["Si", "4e", 0, 0.686, 0.25], ["O", "4e", 0, 0.0596, 0.25], ["O", "8f", 0.0958, 0.2003, 0.6029], ["O", "8f", 0.1967, 0.4331, 0.9132]]}}, "values": {"volume_Å3_per_atom": 9.97, "density_g_per_cm3": 3.67, "formation_energy_eV_per_atom": -3.169, "band_gap_eV": 5.91, "least_direct_gap_eV": 6.12, "magnetic_order": "none"}, "notes_on_the_results": {"notes": ["Relaxed CaSi₂O₅: space group C2/c, 16 atoms in the primitive cell, 9.97 Å³ per atom, 3.67 g/cm³", "Neighbours: Ca has 9 O (7 at 2.26 to 2.40 and 2 at 3.05 Å) and 1 Si at 2.99 Å [2 more O at 3.36 Å]. Si1 has 6 O (2 at 1.71, 2 at 1.82 and 2 at 1.86 Å) [SiO₆ octahedron]. Si2 has 4 O at 1.63 Å [SiO₄ tetrahedron, angles 105 to 112°]. O1 has 2 Si at 1.71 Å (146° apart) and 1 Ca at 2.26 Å. O2 has 2 Si at 1.63 and 1.82 Å (128° apart) and 2 Ca at 2.36 and 2.40 Å. O3 has 2 Si at 1.63 and 1.86 Å (145° apart) and 2 Ca at 2.37 and 3.05 Å. The shortest Si–Si distance is 3.10 Å and Ca–Ca 3.78 Å.", "Formation energy: −3.169 eV per atom, from fcc Ca (space group Fm-3m), Si (space group Fd-3m) and O₂ molecules.", "Magnetism: no moments survive from a start with parallel spins.", "Band gap (r²SCAN+D4): 5.91 eV, indirect, from a point near k = (0.42, 0.04, −0.2) to Γ. The least direct gap is 6.12 eV, at Γ. Here k is in the reciprocal axes of the conventional cell."]}, "run_times": {"this_calculation": ["The learned potential PET-MAD, first guess at the structure, which DFT may not use (16 atoms): 13 s on 4 vCPUs (AMD EPYC).", "r²SCAN+D4 single point (16 atoms, 63 k-points, spin-polarised): 19 s on 4 vCPUs (AMD EPYC).", "r²SCAN+D4 single point (16 atoms, 294 k-points): 38 s on 16 vCPUs (Intel Xeon).", "r²SCAN+D4 relaxation (16 atoms, 63 k-points, 6 steps): 19 s on 16 vCPUs (AMD EPYC).", "r²SCAN+D4 single point with band energies (16 atoms, 63 k-points, bands at 115 k-points): 4 s on 16 vCPUs (AMD EPYC).", "r²SCAN+D4 single point with band energies, 2 runs (16 atoms, 63 k-points): 9 s (bands at 15 k-points) and 11 s (bands at 28 k-points) on 4 vCPUs (AMD EPYC).", "Together these used 20 vCPU-minutes."]}}